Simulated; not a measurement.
{"material": "amorphous SiO₂/largely crystalline HfO₂ with an oxide layer of Ba, at 10.9×10¹⁴ cations/cm²", "family": "thinner and thicker dipole layers between amorphous silica and largely crystalline hafnia", "design": {"dopant": "Ba", "codopant": null, "share": 50, "cations": 12}, "added_cations_1e14_per_cm2": {"Ba": 10.88}, "method": "Learned potentials made this structure. NEP89 quenched the two films, and PET-MAD relaxed them, and then, with every mass set to 25 u, melted the middle of the stack at 5000 K, held it at 3200 K for 4.5 ps, cooled it to 1400 K in 9 ps and then to 100 K, and relaxed it. r²SCAN at 500 eV (PAW, Γ point, dipole correction) then relaxed it for up to 12 steps, towards 0.12 eV/Å. Atoms tagged 0 stayed where the potentials put them, and those tagged 2 moved as one body. The undoped stacks' and crystalline oxides' values were calculated beforehand in the DFT code, with the same PAW files. A threshold shift is the vacuum step of a blank, which is the same stack with a layer of HfO₂, less this stack's. The blank's layer has as many cations as this one. What HSE06 adds to the blank is taken from a blank with eight. No cell was tested for whether bonds still join the silica to the hafnia.", "check_against_measurements": "At this dose the method failed its check. With La, Al and Y, mean shifts from the blank were 0.37 V off, where predicting no shift gives 0.29, though the three came out in the measured order. From the stack with no layer, which wasn't the check's zero, they were 0.20 V off. The measured values were interpolated or scaled from other doses, and the other elements and quantities are unchecked at this one. No measured shift was compared for Ba.", "limits": "There is no silicon channel, gate metal or fixed charge, and the layer was put at the interface by hand. The potentials have no explicit long-range electrostatics. PET-MAD's energies favour large dipoles more than r²SCAN's do, so it probably exaggerates differences between layers. The slab's free faces can set its gap. The melt's height is fixed by an assumed volume for each oxide, which the added thickness mostly repeats.", "note": "This is one small glass. Its step scatters from glass to glass by 0.6 to 1.2 V, depending on the layer, so only the mean of many is a prediction. A state's shares are as the DFT code divides it among the atoms, and another division would give other shares.", "zero_of_the_shifts": "The blank only adds HfO₂ to HfO₂, which should shift nothing, yet its vacuum step lies 0.41 ± 0.05 V from that of the stack with no layer, for an unknown cause. So the zero of these shifts is unsure by about that much, and those from the blank were mostly more negative than the measured ones.", "threshold_shift_of_all_cells_V": {"mean": -1.905, "standard_error": 0.092, "cells": 128, "mean_from_the_stack_with_no_layer": -1.495}, "r2SCAN": {"vacuum_step_hafnia_less_silica_eV": 0.036, "slab_gap_eV": 3.222, "highest_filled_state_shares": {"O": 0.95, "Si": 0.0, "Hf": 0.04, "Ba": 0.0}, "lowest_empty_state_shares": {"O": 0.53, "Si": 0.04, "Hf": 0.01, "Ba": 0.42}, "threshold_shift_V": -1.846, "largest_force_left_eV_per_angstrom": 0.046, "dopants": {"Ba": {"effective_coordination_number": 5.15, "oxygen_bond_angstrom": 2.667, "share_of_its_oxygens_on_Si": 0.66, "share_of_its_oxygens_on_Hf": 0.43}}, "Si_O_Si_bridges": 38, "oxygens_on_one_Si": 20, "O_O_bonds": 0}, "structure_from_the_learned_potentials": {"cell_angstrom": [10.5, 10.5, 31.0], "elements": "O Si Si Si O O O Si O O O Si Si O Si O Si Si Si O Si O O Si O O O Si Si O O O O O Si O O Si O O Si O O O O Si O O Si O O O O Si O Si O O O Si Si O O Si O O O O O O O O Hf O O Hf O O O O Hf O O Hf Hf O Hf O O O Hf O Hf O O O O O Hf O Hf O O O Hf O O Hf O O Hf Hf O O Hf O O O O Hf Hf O O O O Hf O Hf O O Hf O O O Hf O O O Hf O Hf O O Hf Ba O O Ba Ba Ba O Ba O O Ba Ba Ba O O Ba O Ba Ba O O Ba O O", "tags": "111000111110010001101110010110011100010110000011001010110000011100100001212122111212211222111112212121112212111121222211221111222212112222221121111111111111111111111111", "positions_angstrom": [[5.307, 0.763, 14.017], [4.432, 2.962, 10.959], [6.612, 6.984, 9.069], [1.159, 3.825, 5.853], [6.919, 7.622, 5.869], [6.469, 1.469, 6.09], [10.379, 4.293, 9.88], [10.04, 4.423, 11.51], [9.173, 0.816, 16.141], [4.138, 1.372, 10.44], [7.826, 5.938, 16.535], [8.874, 3.632, 6.179], [10.361, 4.846, 8.354], [6.026, 3.237, 14.722], [3.841, 4.795, 5.657], [1.033, 4.197, 7.44], [7.846, 0.888, 6.768], [8.251, 1.328, 9.795], [3.408, 10.403, 10.022], [4.77, 3.497, 5.258], [7.354, 4.163, 10.373], [9.839, 0.907, 9.902], [1.126, 1.793, 15.813], [8.081, 8.376, 6.753], [1.217, 0.791, 8.09], [8.342, 4.555, 11.649], [1.856, 8.238, 7.271], [2.689, 10.045, 18.653], [0.484, 0.013, 9.26], [8.982, 2.022, 6.472], [10.392, 9.069, 8.723], [5.98, 3.548, 11.076], [5.908, 7.49, 10.385], [7.608, 0.888, 11.174], [2.26, 1.358, 6.987], [3.602, 4.779, 7.256], [3.718, 9.927, 8.481], [10.157, 1.973, 16.654], [2.317, 4.683, 5.065], [8.043, 2.937, 9.58], [5.273, 1.908, 15.207], [7.567, 8.204, 8.312], [1.594, 2.268, 5.839], [10.159, 4.002, 5.227], [4.715, 6.122, 5.336], [6.066, 3.047, 6.141], [3.627, 3.185, 12.302], [3.801, 9.413, 11.214], [0.318, 7.854, 7.746], [0.245, 6.421, 8.52], [1.748, 10.411, 10.315], [8.157, 9.908, 6.212], [5.755, 1.266, 16.602], [4.162, 3.597, 8.199], [10.39, 3.145, 12.427], [6.396, 6.338, 17.259], [7.372, 3.883, 5.617], [3.384, 2.216, 7.8], [7.768, 0.681, 8.353], [3.17, 9.232, 7.104], [5.41, 7.195, 6.345], [3.889, 3.938, 9.741], [7.275, 5.499, 9.461], [2.562, 1.098, 16.148], [5.585, 6.609, 7.86], [2.811, 0.039, 6.211], [2.774, 10.191, 15.407], [9.612, 7.793, 6.626], [8.996, 4.578, 7.501], [4.389, 8.449, 6.413], [5.712, 3.369, 7.713], [5.937, 5.245, 18.36], [4.27, 0.0, 25.506], [2.261, 0.17, 20.132], [5.743, 0.001, 24.122], [3.331, 0.096, 21.924], [2.978, 8.758, 25.879], [8.263, 6.999, 23.927], [9.549, 7.634, 20.021], [7.084, 8.748, 22.335], [0.706, 1.803, 20.162], [8.266, 3.5, 23.928], [9.648, 8.775, 22.207], [4.27, 3.501, 25.509], [6.854, 5.253, 24.413], [4.369, 8.913, 21.428], [0.562, 5.128, 20.615], [5.738, 7.002, 24.119], [0.171, 1.75, 25.93], [0.171, 8.752, 25.932], [9.956, 5.365, 16.921], [7.055, 5.274, 22.304], [8.296, 3.632, 21.828], [7.559, 1.697, 22.168], [1.904, 8.79, 22.248], [3.017, 0.002, 23.921], [5.418, 8.749, 25.934], [7.072, 9.996, 20.037], [9.522, 3.5, 25.51], [4.428, 1.679, 21.727], [1.604, 5.255, 24.407], [1.814, 1.716, 22.164], [9.538, 5.433, 21.84], [1.884, 5.162, 22.256], [1.608, 1.753, 24.406], [0.486, 7.004, 24.117], [4.373, 5.25, 22.036], [6.858, 1.751, 24.414], [6.535, 7.893, 17.908], [10.343, 5.166, 18.771], [5.669, 8.457, 19.825], [8.39, 7.134, 21.763], [5.742, 3.502, 24.122], [1.624, 6.929, 20.434], [1.607, 8.753, 24.405], [0.491, 0.002, 24.116], [0.169, 5.252, 25.932], [5.416, 5.252, 25.935], [4.371, 6.783, 19.995], [3.32, 3.464, 21.705], [9.52, 7.001, 25.509], [8.268, 10.495, 23.929], [2.766, 0.946, 17.754], [9.986, 0.147, 20.508], [9.639, 3.454, 16.137], [8.246, 10.311, 21.745], [3.015, 3.503, 23.925], [9.525, 10.499, 25.508], [8.229, 5.253, 25.883], [8.231, 1.753, 25.884], [0.521, 8.756, 20.691], [2.975, 5.257, 25.878], [6.933, 6.982, 20.382], [7.24, 3.757, 20.21], [6.856, 8.751, 24.412], [3.011, 7.01, 23.923], [0.49, 3.503, 24.117], [2.979, 1.754, 25.878], [4.267, 7.003, 25.507], [5.419, 1.751, 25.935], [3.223, 6.969, 21.707], [10.021, 3.109, 20.968], [8.229, 8.75, 25.885], [5.809, 5.22, 20.489], [2.848, 0.749, 12.984], [10.163, 7.279, 16.181], [0.244, 5.746, 12.11], [6.055, 1.789, 19.188], [9.095, 9.116, 17.795], [2.647, 6.83, 11.225], [1.387, 5.193, 16.338], [8.902, 6.948, 13.991], [5.093, 6.471, 16.239], [4.486, 3.693, 20.032], [5.526, 9.244, 15.834], [5.426, 5.61, 13.852], [1.744, 4.178, 14.01], [0.044, 1.885, 18.246], [1.914, 3.545, 20.111], [3.43, 4.518, 17.891], [3.587, 2.244, 15.49], [6.27, 9.419, 11.907], [8.239, 2.13, 13.748], [3.05, 6.434, 13.554], [4.186, 9.442, 18.61], [2.196, 7.576, 15.956], [6.81, 7.979, 13.917], [1.412, 9.089, 18.4]]}, "structure_after_r2SCAN": {"cell_angstrom": [10.5, 10.5, 31.0], "elements": "O Si Si Si O O O Si O O O Si Si O Si O Si Si Si O Si O O Si O O O Si Si O O O O O Si O O Si O O Si O O O O Si O O Si O O O O Si O Si O O O Si Si O O Si O O O O O O O O Hf O O Hf O O O O Hf O O Hf Hf O Hf O O O Hf O Hf O O O O O Hf O Hf O O O Hf O O Hf O O Hf Hf O O Hf O O O O Hf Hf O O O O Hf O Hf O O Hf O O O Hf O O O Hf O Hf O O Hf Ba O O Ba Ba Ba O Ba O O Ba Ba Ba O O Ba O Ba Ba O O Ba O O", "tags": "111000111110010001101110010110011100010110000011001010110000011100100001212122111212211222111112212121112212111121222211221111222212112222221121111111111111111111111111", "positions_angstrom": [[5.545, 0.648, 13.737], [4.557, 2.906, 10.909], [6.63, 6.964, 9.056], [1.159, 3.825, 5.853], [6.919, 7.622, 5.869], [6.469, 1.469, 6.09], [10.44, 4.259, 9.84], [10.157, 4.391, 11.467], [9.706, 0.622, 15.809], [4.227, 1.343, 10.36], [8.333, 5.688, 16.014], [8.874, 3.632, 6.179], [10.361, 4.846, 8.354], [6.369, 3.121, 14.422], [3.841, 4.795, 5.657], [1.033, 4.197, 7.44], [7.846, 0.888, 6.768], [8.299, 1.354, 9.765], [3.45, 10.394, 10.019], [4.77, 3.497, 5.258], [7.47, 4.161, 10.315], [9.87, 0.892, 9.897], [1.653, 1.591, 15.572], [8.081, 8.376, 6.753], [1.217, 0.791, 8.09], [8.456, 4.53, 11.591], [1.856, 8.238, 7.271], [3.332, 9.754, 18.342], [0.516, 0.002, 9.268], [8.982, 2.022, 6.472], [10.392, 9.069, 8.723], [6.073, 3.562, 10.949], [5.837, 7.387, 10.354], [7.652, 0.973, 11.149], [2.26, 1.358, 6.987], [3.602, 4.779, 7.256], [3.718, 9.927, 8.481], [10.677, 1.769, 16.375], [2.317, 4.683, 5.065], [8.135, 2.954, 9.48], [5.673, 1.772, 14.932], [7.567, 8.204, 8.312], [1.594, 2.268, 5.839], [10.159, 4.002, 5.227], [4.715, 6.122, 5.336], [6.066, 3.047, 6.141], [3.837, 3.07, 12.294], [3.882, 9.392, 11.177], [0.318, 7.854, 7.746], [0.245, 6.421, 8.52], [1.79, 10.39, 10.309], [8.157, 9.908, 6.212], [6.366, 1.093, 16.216], [4.162, 3.597, 8.199], [10.549, 3.09, 12.313], [6.974, 6.098, 16.855], [7.372, 3.883, 5.617], [3.384, 2.216, 7.8], [7.768, 0.681, 8.353], [3.17, 9.232, 7.104], [5.41, 7.195, 6.345], [3.915, 3.915, 9.748], [7.375, 5.528, 9.437], [3.078, 0.951, 16.037], [5.585, 6.609, 7.86], [2.811, 0.039, 6.211], [3.304, 10.033, 15.32], [9.612, 7.793, 6.626], [8.996, 4.578, 7.501], [4.389, 8.449, 6.413], [5.712, 3.369, 7.713], [6.644, 4.975, 17.966], [5.032, -0.332, 25.11], [2.873, -0.281, 19.858], [6.505, -0.331, 23.725], [4.073, -0.242, 21.548], [3.74, 8.426, 25.482], [9.025, 6.668, 23.531], [10.215, 7.39, 19.647], [7.818, 8.428, 21.922], [1.425, 1.483, 19.803], [9.028, 3.168, 23.532], [10.392, 8.444, 21.866], [5.032, 3.169, 25.113], [7.617, 4.922, 24.016], [5.108, 8.587, 21.068], [1.262, 4.779, 20.245], [6.5, 6.67, 23.723], [0.933, 1.418, 25.533], [0.933, 8.42, 25.535], [10.461, 5.172, 16.671], [7.786, 4.954, 21.896], [9.008, 3.305, 21.434], [8.273, 1.371, 21.777], [2.654, 8.431, 21.878], [3.779, -0.33, 23.524], [6.18, 8.418, 25.538], [7.791, 9.693, 19.621], [10.284, 3.168, 25.113], [5.145, 1.343, 21.259], [2.366, 4.923, 24.011], [2.561, 1.408, 21.766], [10.26, 5.11, 21.465], [2.626, 4.827, 21.853], [2.37, 1.421, 24.01], [1.248, 6.672, 23.72], [5.11, 4.928, 21.643], [7.62, 1.419, 24.018], [7.166, 7.632, 17.518], [10.826, 4.883, 18.506], [6.38, 8.154, 19.477], [9.117, 6.813, 21.366], [6.504, 3.17, 23.726], [2.306, 6.594, 20.048], [2.369, 8.421, 24.008], [1.254, -0.33, 23.719], [0.931, 4.92, 25.536], [6.178, 4.92, 25.539], [5.058, 6.479, 19.594], [4.04, 3.146, 21.3], [10.282, 6.67, 25.112], [9.03, 10.163, 23.532], [3.283, 0.78, 17.64], [10.679, -0.17, 20.139], [10.162, 3.248, 15.868], [8.969, 9.997, 21.356], [3.777, 3.171, 23.529], [10.287, 10.167, 25.112], [8.991, 4.922, 25.486], [8.993, 1.421, 25.487], [1.233, 8.443, 20.362], [3.737, 4.925, 25.482], [7.632, 6.679, 19.989], [7.951, 3.436, 19.81], [7.618, 8.419, 24.016], [3.773, 6.679, 23.526], [1.252, 3.172, 23.72], [3.741, 1.422, 25.481], [5.029, 6.671, 25.111], [6.181, 1.419, 25.538], [3.928, 6.625, 21.318], [10.756, 2.767, 20.641], [8.991, 8.419, 25.489], [6.541, 4.908, 20.094], [3.037, 0.663, 12.988], [10.658, 7.108, 15.999], [0.384, 5.7, 12.053], [6.7, 1.5, 18.825], [9.688, 9.007, 17.592], [3.104, 6.782, 10.985], [1.877, 5.014, 16.122], [9.317, 6.989, 13.842], [5.594, 6.245, 15.949], [5.178, 3.412, 19.621], [5.967, 9.075, 15.621], [5.859, 5.502, 13.527], [2.012, 4.142, 13.783], [0.557, 1.61, 17.949], [2.607, 3.222, 19.695], [4.093, 4.398, 17.558], [4.071, 2.123, 15.417], [6.428, 9.417, 11.787], [8.6, 2.017, 13.732], [3.425, 6.336, 13.284], [4.854, 9.232, 18.27], [2.665, 7.401, 15.704], [7.15, 7.932, 13.648], [2.087, 8.8, 17.992]]}, "run_times": ["melt and quench of 2 cells with the learned potential PET-MAD, 64 runs (168 atoms): 2,013 to 5,289 s each on 4 vCPUs (AMD EPYC, Intel Xeon).", "r²SCAN relaxation, 127 runs (168 atoms): 137 to 1,746 s each on 16 vCPUs (AMD EPYC, Intel Xeon).", "HSE06 single point, 4 runs (168 atoms): 495 to 1,125 s each on 16 vCPUs (AMD EPYC, Intel Xeon).", "r²SCAN relaxation (168 atoms): 643 s on 16 vCPUs (AMD EPYC)."]}